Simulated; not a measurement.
{"formula": "Sr2Ir2Al3", "space_group": "C2/m", "property": "optical response and colour of a metal", "method": {"name": "r²SCAN", "program": "dft", "known_error": "In our tests on 21 metals, its reflectance near 633 nm missed the measured one by 4 percentage points in the median, but by 19 to 28 in copper, TiN and AuAl₂, and in an earlier test by 38 in VN."}, "notes": ["The spectrum is that of independent particles, without local fields or spin–orbit coupling. The free electrons' damping isn't calculated, but taken as 0.1 eV. The transitions between bands are smeared by 0.1 eV, and their lifetimes, which would smooth peaks and dips, are left out.", "A reflectance is a flat surface's at normal incidence, and the colour is that of its mirror reflection in daylight. They and ε are means over polarisations. The film is free-standing and has that mean ε, and the sunlight is AM1.5G. The sphere is far smaller than the wavelength, and a value for a range is a mean over photon energy.", "The lowest plasmon is taken as the first energy at which ε₁ rises through zero with an ε₂ under 2, or under 5 if that zero is sharp. The strongest peak of energy loss can lie far higher. Over 8 eV ε₁ often grazes zero, so the plasmon can be many eV wide, and another zero could have counted. Its energy hasn't been tested against measurement."], "structure": {"cell": {"a": 11.464, "b": 4.088, "c": 7.539, "beta": 120.26}, "sites": [["Sr", "4i", 0.3608, 0, 0.233], ["Ir", "4i", 0.3749, 0, 0.79], ["Al", "2a", 0, 0, 0], ["Al", "4i", 0.1615, 0, 0.4319]], "relaxed_in": "r²SCAN", "starting_structure": "a calculated one from the Alexandria database"}, "values": {"unscreened_plasma_energy_of_free_electrons_eV": 3.21, "least_unscreened_plasma_energy_over_polarisations_eV": 2.12, "polarisation_of_plasmon_and_onset": "in the direction in which the crystal conducts best", "lowest_plasmon_eV": 13.81, "interband_onset_eV": null, "reflectance_percent": {"450 nm": 41, "550 nm": 49, "633 nm": 48, "650 nm": 50}, "permittivity_at_633_nm": {"ε1": -3.2, "ε2": 9.9}, "interband_ε2": {"0.5 eV": 62, "0.75 eV": 42, "1 eV": 31, "1.25 eV": 25, "1.5 eV": 19, "2 eV": 9.7, "3 eV": 8.4, "5 eV": 4.9}, "plasmonic_quality_−ε1/ε2_at_633_nm": 0.32, "colour_CIELAB": {"L*": 75, "a*": -3, "b*": 8, "C*": 8}, "sunlight_absorbed_by_an_opaque_piece_percent": 45, "daylight_through_a_10_nm_film_percent": 41, "width_of_hyperbolic_range_eV": 0.0, "absorption_of_a_small_sphere_in_water_um2_per_um3": {"400 to 700 nm": 23, "700 to 1350 nm": 7.0}, "mean_interband_ε2_from_800_to_2500_nm": 33}, "ground_state": {"method": "r²SCAN", "program": "dft", "energy_above_hull_meV_per_atom": 21, "magnetic_order": "none"}, "notes_on_the_results": {"notes": ["The free electrons' plasma energy is 3.21 eV (4.1 along b, 3.1 at 55° from c and 2.1 at 25° from a). The plasmon is given for light polarised in the direction in which the crystal conducts best. That polarisation's ε₁ first rises through zero at 6.63 eV, but with an ε₂ of 3.5 that is too damped to count as a plasmon. With such a loss a zero counts only if its width is under a fifth of its energy, and this one's width is more than that energy. The lowest zero that is sharp, or has little loss, is the plasmon at 13.81 eV.", "Up to 8 eV, the mean ε₂ of the transitions between bands has a local peak of 9.6 at 3.2 eV. For light polarised in the direction in which the crystal conducts best, the ε₂ of the transitions between bands is already over 1 at 0.3 eV, the lowest energy that is looked at, so no onset is given. A clear window, in which it stays under 1 just above the plasmon, is looked for only where the plasmon lies under 5 eV.", "At 633 nm, by axis, ε is −14 + 13i along b, 0.06 + 7.8i nearly perpendicular to the bc plane and 4.0 + 9.2i at 4° from c. Depending on the polarisation, the reflectance runs from 35 to 72%, a contrast of 37 points.", "The absorption of a small sphere of it in water has no strong, clear peak between 0.5 and 5 eV, but rises to 81 μm² per μm³ by 5 eV. The sphere's plasmon needs ε₁ near −3.5 and a small ε₂.", "From 1.17 eV to 7.90 eV, ε₁ is negative for one polarisation and positive for another, and that is the widest of several such stretches. But to count as hyperbolic it has to be larger in size than ε₂ in both, and no such range is 0.05 eV wide. Within that stretch it comes nearest at 2.82 eV, where ε is −3.7 + 6.0i along b and 5.3 + 8.6i at 58° from a."]}, "run_times": {"this_property": ["r²SCAN single point with independent-particle optics (7 atoms, 432 k-points, 216-point k-mesh for the optics, 97 bands, k·p interpolation between the k-points): 86 s on 4 vCPUs (AMD EPYC)."]}}